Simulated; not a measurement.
{"material": "amorphous Si₄O₅N₂", "defect": "Hf in place of Si", "method": "These results are calculated by density functional theory, in the hybrid HSE06 unless a key names another functional. The film is modelled by 6 periodic cells, with no surface, which were chosen from 32 for a low energy, a wide gap and few dangling bonds. First learned NEP potentials quenched them from the melt at about 4 K/ps and a chosen density, with springs against gas molecules, and the learned PET-MAD-S 1.6 annealed those. r²SCAN then aged each by keeping whichever of over 100 local disturbances lowered it, and r²SCAN+rVV10 relaxed it to zero stress. Plain r²SCAN then relaxed its atoms once more. Each site is a random Si atom of a cell. The film only relaxes about the defect, and isn't melted or annealed with it, so an impurity that was there during growth may be bonded otherwise. Our plane-wave PAW DFT code relaxed each charge at fixed volume and spin, first in r²SCAN (500 eV) from distorted starts and from the neighbouring charges' structures, and then in HSE06 (450 eV) from the best of those, at the k-point (¼, ¼, ¼), with Γ too for the band edges. Spin–orbit coupling and zero-point motion are left out. Charged cells have Kumagai and Oba's correction, and vertical levels that of Gake et al., both in our own code, with the film's dielectric constants from perturbation theory in r²SCAN, at Γ in one to three of its cells.", "known_error": "In our tests, mostly on vacancies, H and main-group guests in oxides and nitrides, a site's thermodynamic level in HSE06 moved by 0.05 eV in VASP at the same structures (root mean square), by 0.2 in a cell four times as large, and by 0.2 with 60% more starts, which moved a mean of six sites by 0.1. Most hardly moved, and a few by 1 eV or more. Those starts moved HSE06's vertical levels by 0.4 eV, and formation energies in both HSE06 and r²SCAN by 0.2, apart from two sites in Si₃N₄. Where we compared them, HSE06's gaps of such cells lay from about 1.5 eV under measured ones (SiO₂ and AlN) to about 1 over (Nb₂O₅), so whether a level near an edge is in a real film's gap isn't settled.", "check_against_measurements": "We found no measured level of an identified defect in an amorphous nitride. In HSE06, eleven vertical levels in amorphous oxides were 0.9 eV from measured absorption, photoemission and detrapping energies (root mean square), which misses our bar of 0.6, though an absorption also has the attraction that these leave out. The error in a change was 1.2 eV, against 2.1 for predicting none. HSE06's thermodynamic levels in two silicate glasses failed against redox potentials in melts: under 80% of pairs were in order, and changes were worse than predicting none. A melt compensates each charge and these cells don't, and the errors follow the defect's charge, by about 1 eV for each unit.", "warnings": ["Some of these results are doubtful; see the notes after them."], "definitions": "A level is the Fermi level at which two relaxed charges are equal in energy, whatever barrier lies between them. A vertical level keeps the atoms of its first charge, and has no attraction between electron and hole. Each method's edges are its own highest filled and lowest empty levels of the same cell with nothing added. They can be tail states, and they and the film's own traps can lie on the miscoordinated atoms that a fast quench leaves. U is the level at which a charge gains an electron less that at which it loses one. It is given only at sites where every carrier is on or beside the defect, and the spin on the Hf changes in both steps with no bond between anions made or broken, so its mean needn't be the difference of the mean levels. A carrier counts as spread if under about half of it lies in a sphere of 15 atoms' volume. So small a cell can't hold a shallow, hydrogen-like state. A state with no unpaired electron is spin-restricted. Each method has its own state of each charge, which is the lowest that it found, except that one with a spread carrier has to be 0.7 eV lower to count, and one with a carrier trapped elsewhere 0.5 eV. Charges that weren't tried can be lower, as the film itself can trap further carriers. A bond is any contact within 0.45 Å of the covalent radii's sum that no third atom bridges at over 80°. Formation energies have the Fermi level at the method's own valence edge, and exchange atoms with hcp Hf and Si. They leave out what the glass itself gained, where undoing the defect shows a gain. If the Hf held all the change, its formal valence would be the charge plus 4. An atom's spin or share is that in its Voronoi cell.", "charges_tried": ["+1", "0", "−1"], "site": "1 of 6", "place_angstrom": [1.88, 7.21, 7.16], "bonds_of_the_Si_that_was_there_in_r2scan": "O at 1.58, O at 1.60, N at 1.72, N at 1.73 Å", "the_host_cells_atoms_by_number_of_bonds_in_r2scan": {"N": {"3": 20}, "O": {"2": 50}, "Si": {"4": 40}}, "structure_before_relaxing_made_from_the_r2scan_host": {"lattice_angstrom": [[11.574, -0.04, 0.203], [-0.044, 11.236, -0.075], [0.204, -0.074, 11.599]], "positions_angstrom": {"N1": [2.67, 6.9, 1.96], "N2": [1.54, 3.91, 9.04], "N3": [3.67, 4.65, 10.01], "N4": [10.98, 0.37, 2.3], "N5": [0.62, 5.3, 3.11], "N6": [0.27, 7.25, 7.81], "N7": [1.15, 5.14, 0.28], "N8": [6.5, 8.74, 4.16], "N9": [10.29, 5.96, 1.54], "N10": [2.75, 3.07, 4.61], "N11": [1.92, 1.65, 2.44], "N12": [7.87, 10.14, 11.27], "N13": [1.7, 2.28, 6.72], "N14": [1.36, 7.11, 5.52], "N15": [8.42, 1.54, 7.54], "N16": [3.26, 4.47, 2.18], "N17": [1.49, 9.8, 2.0], "N18": [11.43, 2.34, 4.51], "N19": [8.1, 7.32, 2.9], "N20": [2.43, 0.16, 0.03], "O21": [5.03, 6.6, 9.18], "O22": [5.14, 10.23, 11.0], "O23": [9.09, 9.21, 4.62], "O24": [10.49, 8.68, 2.41], "O25": [7.11, 7.86, 7.9], "O26": [2.79, 9.64, 9.6], "O27": [0.71, 4.52, 5.67], "O28": [4.56, 1.7, 6.12], "O29": [4.95, 10.43, 5.58], "O30": [8.1, 6.98, 5.73], "O31": [11.71, 1.29, 11.48], "O32": [6.52, 8.1, 10.41], "O33": [8.93, 1.25, 0.52], "O34": [4.67, 2.24, 2.72], "O35": [6.33, 2.94, 8.44], "O36": [5.36, 6.6, 2.75], "O37": [9.65, 4.29, 3.81], "O38": [0.66, 7.75, 0.39], "O39": [8.67, 1.97, 4.79], "O40": [6.57, 4.82, 10.17], "O41": [9.39, 6.57, 8.12], "O42": [7.19, 5.27, 7.56], "O43": [3.96, 11.08, 2.03], "O44": [6.07, 8.76, 1.37], "O45": [10.72, 8.95, 6.55], "O46": [6.19, 0.11, 3.42], "O47": [8.95, 7.99, 0.44], "O48": [11.11, 3.14, 2.02], "O49": [4.96, 9.07, 8.33], "O50": [9.83, 3.55, 6.44], "O51": [6.29, 0.99, 0.99], "O52": [2.81, 6.11, 7.8], "O53": [3.79, 3.86, 7.25], "O54": [8.78, 3.76, 8.95], "O55": [-0.03, 10.13, 4.14], "O56": [10.63, 6.48, 5.3], "O57": [3.46, 11.07, 7.55], "O58": [9.87, 8.58, 9.67], "O59": [10.29, 10.28, -0.01], "O60": [2.61, 8.63, 7.2], "O61": [1.62, 1.22, 9.22], "O62": [2.36, 2.65, 11.34], "O63": [7.38, 11.01, 5.55], "O64": [10.97, 2.32, 8.45], "O65": [6.02, 0.39, 7.92], "O66": [7.38, 1.24, 10.1], "O67": [10.99, 6.29, 10.4], "O68": [3.18, 8.76, 0.27], "O69": [9.99, 0.11, 6.04], "O70": [4.81, 6.0, 0.34], "Si71": [4.82, 0.29, 6.83], "Si72": [9.46, 7.47, 1.89], "Si73": [10.55, 7.19, 9.12], "Si74": [10.32, 9.93, 5.36], "Si75": [7.99, 6.66, 7.31], "Si76": [7.72, 0.6, 11.55], "Si77": [11.48, 6.28, 0.26], "Si78": [3.31, 2.71, 6.21], "Si79": [10.71, 4.64, 2.61], "Si80": [1.83, 5.39, 1.9], "Si81": [1.97, 8.3, 1.23], "Si82": [9.33, 9.21, 11.08], "Si83": [0.55, 5.83, 4.74], "Si84": [7.03, 1.47, 8.54], "Si85": [4.16, 6.0, 1.83], "Si86": [5.09, 5.49, 10.39], "Si87": [9.56, 2.81, 7.87], "Si88": [7.22, 4.23, 8.8], "Si89": [0.19, 1.89, 2.67], "Si90": [10.39, 0.54, 0.69], "Si91": [3.44, 9.58, 8.15], "Si92": [3.52, 10.02, 10.98], "Si93": [2.18, 4.1, 10.68], "Si94": [6.43, 7.84, 2.67], "Si95": [6.4, 9.29, 11.47], "Si96": [2.42, 0.09, 1.76], "Si97": [11.45, 9.98, 2.73], "Si98": [5.89, 7.92, 8.93], "Si99": [1.03, 2.44, 8.3], "Si100": [5.31, 0.81, 2.28], "Si101": [11.34, 7.48, 6.39], "Si102": [2.99, 4.64, 8.42], "Si103": [8.55, 0.85, 5.99], "Si104": [1.13, 3.0, 5.26], "Si105": [1.7, 1.26, 10.84], "Si106": [8.04, 8.01, 4.49], "Si107": [6.23, 10.35, 4.61], "Si108": [3.19, 2.88, 2.95], "Si109": [9.87, 3.07, 4.88], "Hf110": [1.88, 7.21, 7.16]}}, "gap_in_hse06_ev": 5.95, "gap_in_r2scan_ev": 4.99, "levels": [{"charges": "+1/0", "above_valence_edge_in_hse06_ev": 0.21, "below_conduction_edge_in_hse06_ev": 5.74, "above_valence_edge_in_r2scan_ev": -0.39, "notes_on_hse06": ["Here a carrier lies mainly on the film's atoms beyond the defect's first neighbours at charge +1, in a trap that the film has anyway or that the defect made."]}, {"charges": "0/−1", "above_valence_edge_in_hse06_ev": 5.68, "below_conduction_edge_in_hse06_ev": 0.27, "above_valence_edge_in_r2scan_ev": 4.89}], "vertical_levels": [{"from_charge": "0", "to_charge": "−1", "above_valence_edge_in_hse06_ev": 6.46, "below_conduction_edge_in_hse06_ev": -0.51, "notes_on_hse06": ["Here it lies within the conduction band."]}, {"from_charge": "−1", "to_charge": "0", "above_valence_edge_in_hse06_ev": 4.77, "below_conduction_edge_in_hse06_ev": 1.18}], "states_in_hse06": [{"charge": "+1", "unpaired_electrons": 1, "carriers": "some trapped elsewhere in the film", "lowest_of_the_charges_tried_at_fermi_levels": "below 0.21 eV", "formation_energy_in_r2scan_ev": 0.46, "correction_included_in_hse06_ev": 0.63, "bonds_of_the_added_Hf": "O at 1.87, O at 1.90, N at 1.96, O at 2.59 Å", "atoms_with_most_spin": [{"atom": "N6", "spin": 0.88, "from_the_added_atom_angstrom": 3.5, "bonds": "Si at 1.72, Si at 1.72 Å"}], "other_minima": [{"uncorrected_energy_over_this_in_hse06_ev": 0.27, "unpaired_electrons": 1}], "unpaired_electrons_tried_in_either_method": [1], "starts": {"HSE06": 4, "r²SCAN": 8}, "largest_force_ev_per_angstrom": 0.013, "relaxed_positions_of_atoms_that_moved_over_0.15_angstrom": {"N6": [0.25, 7.34, 8.0], "N14": [1.65, 7.05, 5.34], "O23": [9.21, 8.99, 4.92], "O25": [7.01, 7.8, 7.76], "O30": [8.06, 6.77, 5.7], "O32": [6.48, 8.25, 10.27], "O41": [9.26, 6.52, 8.22], "O45": [11.28, 9.03, 6.56], "O49": [4.7, 8.73, 8.05], "O52": [2.98, 6.16, 7.71], "O56": [10.87, 6.56, 5.51], "O57": [3.59, 11.17, 7.68], "O60": [2.44, 8.94, 7.0], "O65": [6.14, 0.29, 7.92], "O69": [10.02, -0.02, 6.15], "Si73": [10.4, 7.18, 9.17], "Si74": [10.47, 9.84, 5.45], "Si101": [11.81, 7.52, 6.5], "Hf110": [3.3, 7.38, 6.33]}}, {"charge": "0", "unpaired_electrons": 0, "lowest_of_the_charges_tried_at_fermi_levels": "above 0.21 eV and below 5.68 eV", "formation_energy_in_r2scan_ev": 0.07, "bonds_of_the_added_Hf": "O at 1.89, O at 1.92, N at 1.99, N at 2.06 Å", "unpaired_electrons_tried_in_either_method": [0], "starts": {"HSE06": 2, "r²SCAN": 9}, "largest_force_ev_per_angstrom": 0.03, "relaxed_positions_of_atoms_that_moved_over_0.15_angstrom": {"N3": [3.79, 4.54, 10.03], "N14": [1.36, 7.17, 5.35], "O21": [4.81, 6.81, 9.37], "O25": [6.94, 7.74, 7.85], "O28": [4.46, 1.45, 5.76], "O29": [5.05, 10.26, 5.68], "O35": [6.37, 2.98, 8.62], "O40": [6.6, 5.06, 10.09], "O49": [5.12, 9.29, 8.51], "O52": [3.4, 5.5, 7.43], "O53": [3.93, 3.1, 7.5], "O60": [2.97, 8.65, 7.18], "O65": [6.05, 0.54, 7.81], "Si78": [3.28, 2.47, 6.15], "Si91": [3.58, 9.69, 8.19], "Si102": [3.27, 4.25, 8.42], "Hf110": [2.16, 6.94, 7.17]}}, {"charge": "−1", "unpaired_electrons": 1, "carriers": "on or beside the defect", "lowest_of_the_charges_tried_at_fermi_levels": "above 5.68 eV", "formation_energy_in_r2scan_ev": 4.96, "correction_included_in_hse06_ev": 0.1, "bonds_of_the_added_Hf": "O at 1.91, O at 1.94, N at 2.11, N at 2.14 Å", "atoms_with_most_spin": [{"atom": "Hf110", "spin": 0.48}], "unpaired_electrons_tried_in_either_method": [1], "starts": {"HSE06": 2, "r²SCAN": 9}, "largest_force_ev_per_angstrom": 0.023, "relaxed_positions_of_atoms_that_moved_over_0.15_angstrom": {"N2": [1.67, 3.84, 8.96], "N3": [3.83, 4.45, 10.02], "N6": [0.1, 7.11, 7.81], "O21": [4.82, 6.77, 9.35], "O23": [9.17, 9.14, 4.75], "O25": [6.88, 7.73, 7.81], "O28": [4.42, 1.39, 5.71], "O29": [5.07, 10.22, 5.65], "O35": [6.36, 2.95, 8.61], "O40": [6.6, 5.03, 10.09], "O41": [9.14, 6.53, 8.29], "O42": [7.14, 5.16, 7.46], "O45": [11.0, 9.05, 6.55], "O49": [5.1, 9.3, 8.56], "O52": [3.47, 5.38, 7.35], "O53": [3.92, 2.97, 7.53], "O60": [3.0, 8.54, 7.24], "O65": [6.01, 0.52, 7.78], "Si78": [3.25, 2.42, 6.15], "Si102": [3.29, 4.19, 8.4], "Hf110": [2.18, 6.83, 7.44]}}], "notes_on_the_results": {"warnings": ["HSE06 often shares a hole between two O in silica, as at five of our six sites of Al there, where spin resonance finds it on one."]}}